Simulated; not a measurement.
{"formula": "In2GaI3", "space_group": "Immm", "property": "spin–orbit splittings at the band edges", "method": {"name": "r²SCAN with spin–orbit coupling", "program": "dft", "known_error": "In our tests on 11 semiconductors with no atom heavier than tellurium, r²SCAN's split-off energies were typically 5% under the measured ones (in Carrier and Wei, arXiv:cond-mat/0403409), while its gaps are usually too narrow, and its spin splittings have had only one test against measurement (Sakano et al., arXiv:1205.3005)."}, "notes": ["The bands, and so the gap, were made self-consistent with spin–orbit coupling, with no atom moved.", "The crystal has an inversion, which with time reversal keeps every level twofold, so no band's spins are split.", "Coordinates of k are in the reciprocal axes of the conventional cell.", "The remaining notes are on the crystal's structure and ground state.", "The gap of a halide in r²SCAN+rVV10 is typically 25 to 35% too narrow, by our tests."], "values": {"r²SCAN_gap_without_the_coupling_eV": 1.24, "r²SCAN_gap_with_the_coupling_eV": 1.19, "valence_top_at": "zone-boundary point k = (0, 0.5, 0.5)", "conduction_bottom_at": "zone-boundary point k = (0.5, 0.5, 0)", "valence_spin_splitting_meV": 0, "valence_spin_splitting_coefficient_α_eV_Å": 0, "conduction_spin_splitting_meV": 0, "conduction_spin_splitting_coefficient_α_eV_Å": 0}, "structure": {"cell": {"a": 4.725, "b": 6.764, "c": 14.477}, "sites": [["In", "4i", 0, 0, 0.3309], ["Ga", "2a", 0, 0, 0], ["I", "2d", 0.5, 0, 0.5], ["I", "4j", 0.5, 0, 0.1552]], "relaxed_in": "r²SCAN+rVV10", "starting_structure": "a calculated one from the Alexandria database"}, "ground_state": {"method": "r²SCAN+rVV10", "program": "dft", "energy_above_hull_meV_per_atom": 94, "magnetic_order": "none"}, "notes_on_the_results": {"notes": ["Without the coupling, neither edge is a threefold level that lies clear of the other bands, so no split-off energy is given."]}, "run_times": {"this_property": ["r²SCAN single point, 2 runs (6 atoms): 7 s (48 k-points) and 11 s (200 k-points) on 4 vCPUs (Intel Xeon).", "r²SCAN single point with band energies, 2 runs (6 atoms, 48 k-points): 13 s (bands at 33 k-points) and 14 s (bands at 63 k-points) on 4 vCPUs (Intel Xeon).", "r²SCAN+SOC single point with band energies (6 atoms, 48 k-points, with a search for the band edges over many further k-points): 31 s on 16 vCPUs (Intel Xeon).", "Together these used 11 vCPU-minutes."]}}